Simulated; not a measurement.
{"formula": "RaPH", "space_group": "R3m", "property": "lattice thermal conductivity", "of": {"temperature_K": 300}, "method": {"name": "the phonons' Boltzmann equation with three-phonon, four-phonon and isotope scattering, and wave-like tunnelling between branches, on forces from r²SCAN+rVV10", "program": "The DFT code, phono3py 4.13 and FourPhonon 1.3, with our own scripts for the force constants", "known_error": "In our tests near 300 K, some in PBEsol, crystals that were too anharmonic for this method or had imaginary modes came out at 0.3 to 4 times the measured value."}, "notes": ["The crystal is taken as perfectly ordered, and any mixing of its elements on one kind of site, as in a solid solution, would usually lower the conductivity, and greatly if their masses differ widely.", "Ra is taken as one isotope, and the defects that radioactive decay leaves in a real crystal, which lower its conductivity, are left out.", "Wavevectors q are in the reciprocal axes of the conventional cell.", "The vibrations are calculated without spin–orbit coupling, which can shift them with such heavy atoms.", "The remaining notes are on the crystal's structure and ground state.", "Nearly all the compounds of Ra from which the hull is built are copies of like elements' compounds, so a missing competing phase is likelier than usual.", "The gap in r²SCAN+rVV10 is typically 20 to 30% too narrow, by our tests."], "caution": "Some of these results are doubtful; see the notes after them.", "values": {"conductivity_W_per_m_K": null}, "structure": {"cell": {"a": 5.066, "c": 10.81}, "sites": [["Ra", "3a", 0, 0, 0], ["P", "3a", 0, 0, 0.4957], ["H", "3a", 0, 0, 0.3622]], "relaxed_in": "r²SCAN+rVV10", "starting_structure": "a guess, made by putting other elements into another crystal's structure, with its cell estimated from like compounds, by learned potentials and a fit to DFT's volumes"}, "ground_state": {"method": "r²SCAN+rVV10", "program": "dft", "energy_above_hull_meV_per_atom": 0, "magnetic_order": "none"}, "notes_on_the_results": {"notes": ["The conductivity isn't settled, since the calculation gives its phonons a mean width of 18.8% of their frequencies, counting none as over 100%, which is too wide for the method, whose limit is 8%. That width may be the method's error, since the crystal has stiff bonds, with phonons up to 2209 cm⁻¹, and where such bonds swing, as in a molecular ion, this method can overstate four-phonon scattering. Without four-phonon scattering, whose calculated rates are unsure once they are so high, the mean width would be 2.6%. The fitted force constants give no imaginary phonon.", "The solution itself came to 3.70 W/(m K), as a mean over directions. That and the figures below may be far off, and count as no values. In our tests, crystals that were too anharmonic mostly came out at 0.4 to 0.9 times their measured conductivities, but CuI at 4 times. The force constants were fitted to the forces in 128 randomly displaced supercells, with Born charges found by perturbation theory with r²SCAN.", "By direction, the solution came to 3.27 W/(m K) in the plane of a and b, and 4.57 along c.", "The heat capacity is 1.23 MJ/(m³ K). In displacements as large as classical thermal motion's, the cubic forces are 28% of the harmonic ones. The strongest bonds set that figure, which says little of a loosely held atom. Over all the modes, most of which carry little heat, the phonons' widths are on average 18.8% of their frequencies, and would be 2.6% without four-phonon scattering. Four-phonon collisions make 23% of the scattering of those that carry the heat.", "Half of the heat is carried by phonons below 42 cm⁻¹, and nine tenths below 67, in a spectrum that reaches 2209 and whose widest gap runs from 524 to 2199. Half is carried by free paths of over 32 nm, in modes that hold 3.2% of the heat capacity. Half is carried by phonons that are faster than 1.6 km/s, and half by those that live longer than 21 ps. These medians follow whichever modes still carry the heat, so more scattering can raise them.", "By frequency, in steps of 10 cm⁻¹ from zero, the shares of the heat are 5, 20, 9, 14, 21, 17, 7 and 4%, with 4% above 80. By branch, counted from the lowest at each wavevector, the first 6 carry 29, 31, 37, 0, 0 and 2%, and the other 3 together 0%.", "These are the 8 modes with the largest shares of the heat on this mesh of 6,069 wavevectors, each with its number of equivalent wavevectors, its frequency, speed and lifetime, and their joint share: branch 3 at q = (0, 0, 1/7), ×2, 12 cm⁻¹, 2.8 km/s, 1,100 ps, 8.1%; branch 3 at q = (1/17, 0, 0), ×6, 16 cm⁻¹, 3.6 km/s, 95 ps, 3.3%; branch 2 at q = (0, 1/17, 1/7), ×6, 9 cm⁻¹, 1.6 km/s, 360 ps, 2.1%; branch 1 at q = (1/17, 0, 1/7), ×6, 10 cm⁻¹, 2.0 km/s, 170 ps, 1.6%; branch 2 at q = (1/17, 0, 0), ×6, 9 cm⁻¹, 2.3 km/s, 82 ps, 1.1%; branch 3 at q = (1/17, 0, 1/7), ×6, 19 cm⁻¹, 3.0 km/s, 44 ps, 0.9%; branch 2 at q = (1/17, 1/17, 1/7), ×12, 17 cm⁻¹, 2.4 km/s, 39 ps, 0.9%; branch 1 at q = (1/17, 0, 0), ×6, 9 cm⁻¹, 2.1 km/s, 72 ps, 0.9%. The modes nearest Γ also stand for the longer waves that the mesh misses, so their shares, and those of the lowest frequencies, depend on the mesh. The four-phonon rates are sampled at random, so the lifetime and share of a mode that is scattered mostly that way can be far off.", "It would be the same with one isotope of each element, and 2% lower by relaxation times, which treat every collision as resisting the flow. Tunnelling between modes gives 5% of it, or 0.20 W/(m K), which is left out of the shares of the heat above. Our own correction for the longest sound waves, which phono3py's mesh samples poorly, gives 8% of the conductivity. In grains of 100 nm, whose walls scatter every phonon, it is 2.47 W/(m K), or 67% as much. That includes 0.20 W/(m K) of tunnelling, which was calculated again with the walls' scattering added to the modes' widths. Of the heat in those grains, tunnelling aside, half is carried below 47 cm⁻¹ and nine tenths below 72, and the lowest three branches carry 96%. With tunnelling, the conductivity within such a grain is 2.35 W/(m K) along a, 2.35 along b and 2.70 along c. Tunnelling isn't calculated again for the mean value with one isotope of each element, but is held at 0.20 W/(m K). No value is given without four-phonon scattering, since it came out over three times as high or unphysical, as can happen where a mode has almost no three-phonon decay on the mesh.", "By the fitted force constants, the lowest optical mode at Γ is 124 cm⁻¹, moving the atoms mostly along c, with 85% of its kinetic energy on P and 12% on Ra; and the lowest mode of the waves that double the cell, at q = (0, 1/2, 1), is 44 cm⁻¹, moving the atoms mostly perpendicular to c, with 90% of its kinetic energy on Ra. A mode can be low because its atoms are heavy, so these shares needn't show which atom is held most loosely.", "At 300 K its phonons are strongly damped. Heat then also shifts their frequencies, which is left out, and can change the value by a third or more. The widths and the four-phonon share may be too high, and the conductivity too low, since the crystal has stiff bonds, with phonons up to 2209 cm⁻¹, and where such bonds swing, as in a molecular ion, this method can overstate four-phonon scattering. Hydrogen's zero-point motion is large, and its effect on the force constants is left out. In our test, r²SCAN gave LiH 1.5 times its measured conductivity, and NaH 3 times a pressed pellet's.", "A separate calculation of its harmonic spectrum, by frozen waves, found no imaginary mode at its own wavevectors."]}, "run_times": {"this_property": ["Drawing of randomly displaced supercells: 1 s on 4 vCPUs (Intel Xeon).", "r²SCAN+rVV10 single point, 54 runs: from 17 s to 94 s (both of those: 27 atoms, 12 k-points) on 16 vCPUs, summing to 36 min.", "r²SCAN+rVV10 single point, 78 runs: from 50 s (18 atoms, 12 k-points) to 2.3 min (27 atoms, 8 k-points) on 4 vCPUs (Intel Xeon), summing to 1.9 h.", "r²SCAN DFPT permittivity and Born charges with their ground state (3 atoms, 7×7×7 k-mesh, 8×8×8 k-mesh for the field's response in a reduced basis, 12×12×12 k-mesh for the sum of the electric susceptibility): 1.8 min on 4 vCPUs (Intel Xeon).", "phono3py and FourPhonon, phonon Boltzmann transport with three-phonon scattering and randomly sampled four-phonon processes, after a fit of force constants to given forces (3 atoms, 6,069 three-phonon q-points): 4.3 min on 16 vCPUs (AMD EPYC).", "Together these used 18 vCPU-hours."]}}